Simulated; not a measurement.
{"formula": "MgFe2Rh3", "space_group": "P4/mmm", "property": "optical response and colour of a metal", "method": {"name": "r²SCAN", "program": "dft", "known_error": "In our tests on 21 metals, its reflectance near 633 nm missed the measured one by 4 percentage points in the median, but by 19 to 28 in copper, TiN and AuAl₂, and in an earlier test by 38 in VN."}, "notes": ["The spectrum is that of independent particles, without local fields or spin–orbit coupling. The free electrons' damping isn't calculated, but taken as 0.1 eV. The transitions between bands are smeared by 0.1 eV, and their lifetimes, which would smooth peaks and dips, are left out.", "A reflectance is a flat surface's at normal incidence, and the colour is that of its mirror reflection in daylight. They and ε are means over polarisations. The film is free-standing and has that mean ε, and the sunlight is AM1.5G. The sphere is far smaller than the wavelength, and a value for a range is a mean over photon energy.", "These are the figures of the magnetic order that is given, and can change much with that order. The plasma energy and colour can be far off if the moments are false.", "The lowest plasmon is taken as the first energy at which ε₁ rises through zero with an ε₂ under 2, or under 5 if that zero is sharp.", "The remaining notes are on the crystal's structure and ground state.", "r²SCAN can give a metal moments that are too large, or that the real one lacks, and can choose the wrong order."], "caution": "The crystal's structure or ground state is in some doubt; see the notes after the results.", "structure": {"cell": {"a": 3.021, "c": 9.136}, "sites": [["Mg", "1a", 0, 0, 0], ["Fe", "2g", 0, 0, 0.3339], ["Rh", "1d", 0.5, 0.5, 0.5], ["Rh", "2h", 0.5, 0.5, 0.1824]], "relaxed_in": "r²SCAN", "starting_structure": "a calculated one from the Alexandria database"}, "values": {"unscreened_plasma_energy_of_free_electrons_eV": 4.55, "least_unscreened_plasma_energy_over_polarisations_eV": 3.66, "polarisation_of_plasmon_and_onset": "across c", "lowest_plasmon_eV": null, "interband_onset_eV": null, "reflectance_percent": {"450 nm": 59, "550 nm": 62, "633 nm": 59, "650 nm": 58}, "permittivity_at_633_nm": {"ε1": 6.9, "ε2": 34}, "interband_ε2": {"0.5 eV": 11, "0.75 eV": 17, "1 eV": 25, "1.25 eV": 29, "1.5 eV": 29, "2 eV": 33, "3 eV": 20, "5 eV": 5.8}, "colour_CIELAB": {"L*": 82, "a*": -2, "b*": 1, "C*": 3}, "sunlight_absorbed_by_an_opaque_piece_percent": 42, "daylight_through_a_10_nm_film_percent": 13, "width_of_hyperbolic_range_eV": 0.0, "absorption_of_a_small_sphere_in_water_um2_per_um3": {"400 to 700 nm": 10, "700 to 1350 nm": 3.6}, "mean_interband_ε2_from_800_to_2500_nm": 23}, "ground_state": {"method": "r²SCAN", "program": "dft", "energy_above_hull_meV_per_atom": 0, "magnetic_order": "ferromagnetic"}, "notes_on_the_results": {"notes": ["The free electrons' plasma energy is 4.55 eV (4.9 across c and 3.7 along c). The plasmon is given for light polarised across c, where the crystal conducts best. That polarisation's ε₁ first rises through zero at 0.77 eV, but with an ε₂ of 16 that is too damped to count as a plasmon. That polarisation has no plasmon up to 24 eV.", "Up to 8 eV, the mean ε₂ of the transitions between bands has a local peak of 33 at 1.9 eV. For light polarised across c, the ε₂ of the transitions between bands is already over 1 at 0.3 eV, the lowest energy that is looked at, so no onset is given.", "At 633 nm, depending on the polarisation, it reflects 56% across c and 64% along c, a contrast of 8 points.", "The absorption of a small sphere of it in water has no strong, clear peak between 0.5 and 5 eV, but rises to 90 μm² per μm³ by 5 eV. The sphere's plasmon needs ε₁ near −3.5 and a small ε₂.", "From 1.97 eV to 2.28 eV, ε₁ is negative for one polarisation and positive for another, and that is the widest of several such stretches. But to count as hyperbolic it has to be larger in size than ε₂ in both, and no such range is 0.05 eV wide. Within that stretch it comes nearest at 2.12 eV, where ε is 8.7 + 33i across c and −5.9 + 31i along c.", "The remaining notes are on the crystal's structure and ground state.", "The ground state leaves out spin–orbit coupling, which is strong on Rh, and can change or remove the moments, and with them the order and any gap."]}, "run_times": {"this_property": ["r²SCAN single point with independent-particle optics (6 atoms, 1,024 k-points, 104 bands, k·p interpolation between the k-points, spin-polarised): 3.0 min on 4 vCPUs (AMD EPYC)."]}}